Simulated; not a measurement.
{"formula": "VFe14Ge", "space_group": "Cmmm", "property": "magnetic ground state among collinear orders", "method": {"name": "r²SCAN", "program": "dft", "known_error": "On metals of V to Ni other than oxides and halides in our tests, it told rightly whether a magnet has a net moment or is an antiferromagnet in 82 of 96, made strong magnets' net moments 14% too large on average, and gave moments to 13 of 22 that have no magnetic order. Its competing phases and elements may have used any of our builds. Put on one zero, their energies agreed within 0.13 meV per atom in nine of ten, but about one magnetic run in fifty ended in another state."}, "notes": ["The moments are spins alone, and a site's is that within a sphere whose radius is about 0.4 of its atom's shortest bond.", "A label such as Fe1 counts that element's sites, in the structure's order.", "Moments that are too large can reverse the polarisation's sign, as they do in iron.", "r²SCAN puts the magnetic metals Cr, Fe and Co too low in energy beside many of their compounds, so one that has been made can seem unstable, most of all where that element is among its competing phases.", "In our tests r²SCAN made most magnetic metals' net moments too large, a few by over half. A weak moment can be several times too large, and even a large one may not be real."], "caution": "Some of these results are doubtful; see the notes after them.", "structure": {"cell": {"a": 5.797, "b": 8.104, "c": 8.113}, "sites": [["V", "2a", 0, 0, 0], ["Fe", "2c", 0.5, 0, 0.5], ["Fe", "2d", 0, 0, 0.5], ["Fe", "4e", 0.25, 0.25, 0], ["Fe", "4f", 0.25, 0.25, 0.5], ["Fe", "8n", 0, 0.2523, 0.2496], ["Fe", "8o", 0.2465, 0, 0.2546], ["Ge", "2b", 0.5, 0, 0]], "relaxed_in": "r²SCAN", "starting_structure": "a calculated one from the Alexandria database"}, "values": {"magnetic_order": "ferrimagnetic", "kind_of_order_is_decided_in_this_method": true, "net_moment_μB_per_formula_unit": 33.85, "magnetisation_T": 2.07, "site_moments_μB": {"V": -1.74, "Fe1": 2.82, "Fe2": 2.69, "Fe3": 2.53, "Fe4": 2.8, "Fe5": 2.75, "Fe6": 2.67, "Ge": -0.07}, "spin_polarisation_at_fermi_level_percent": -37, "list_of_orders": [{"order": "the ground state's order (spins opposed in none of the Fe2–Fe6 pairs at 2.45 Å, none of the Fe1–Fe6 pairs at 2.47 Å, all of the Fe3–V pairs at 2.49 Å and none of the Fe3–Fe5 pairs at 2.49 Å)", "energy_meV_per_magnetic_atom": 0}, {"order": "spins opposed in none of the Fe2–Fe6 pairs at 2.45 Å, none of the Fe1–Fe6 pairs at 2.47 Å, half of the Fe3–V pairs at 2.49 Å and half of the Fe3–Fe5 pairs at 2.49 Å", "energy_meV_per_magnetic_atom": 64}, {"order": "spins opposed in all of the Fe2–Fe6 pairs at 2.45 Å, none of the Fe1–Fe6 pairs at 2.47 Å, all of the Fe3–V pairs at 2.49 Å and none of the Fe3–Fe5 pairs at 2.49 Å", "energy_meV_per_magnetic_atom": 93}]}, "ground_state": {"method": "r²SCAN", "program": "dft", "energy_above_hull_meV_per_atom": 15}, "notes_on_the_results": {"notes": ["By their coarse meshes of k-points, the list's energies can be several meV off.", "The polarisation is averaged over about 0.1 eV, and is negative since it favours the minority spin.", "Spins are parallel out to 2.47 Å, and opposed in all of the Fe3–V pairs at 2.49 Å and in none of the Fe5–Fe6 pairs at 2.49 Å.", "This is the lowest state found from 89 collinear starts. The list's distances and energies, per V or Fe atom, are from rougher runs with fewer k-points, on the structure relaxed from parallel spins. Some spins of a parallel start turned over by themselves, so there is no relaxed parallel state to compare with. The list leaves out further states, from +110 up."]}}